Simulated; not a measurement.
{"material": "amorphous SiO₂/largely crystalline HfO₂ with an oxide layer of 50% B and 50% Dy", "family": "dipole layers between amorphous silica and largely crystalline hafnia", "design": {"dopant": "B", "codopant": "Dy", "share": 50}, "added_cations_1e14_per_cm2": {"B": 3.63, "Dy": 3.63}, "method": "Learned potentials made this structure. NEP89 quenched the two films, and PET-MAD relaxed them, and then, with every mass set to 25 u, melted the middle of the stack at 5000 K, held it at 3200 K for 4.5 ps, cooled it to 1400 K in 9 ps and then to 100 K, and relaxed it. r²SCAN in our DFT code at 500 eV (PAW, Γ point, dipole correction) then relaxed it for up to 12 steps, towards 0.12 eV/Å. Atoms tagged 0 stayed where the potentials put them, and those tagged 2 moved as one body. The undoped stacks' and crystalline oxides' values were calculated beforehand in our DFT code, with the same PAW files. A threshold shift is the vacuum step of a blank, which is the same stack with a layer of HfO₂, less this stack's. The learned potential is poor for open 4f shells, so it melted Y in place of Dy, and only the DFT relaxation tells the two apart. There Dy is trivalent, with its 4f electrons held in the core, so their levels are left out of the gap.", "check_against_measurements": "This method missed its check: for six elements, differences between mean shifts were 0.32 V off, where 0.25 was allowed and predicting no change gives 0.44. That supports a large change's direction, and not its size. The other quantities are unchecked. No measured shift was compared for B. Measured with Dy alone, in other stacks: about −0.25 V from a 1 nm cap, of which an unknown share reached the interface (Van Elshocht et al., Journal of Vacuum Science and Technology B 27, 209, 2009).", "limits": "There is no silicon channel, gate metal or fixed charge, and the layer was put at the interface by hand. The potentials have no explicit long-range electrostatics. PET-MAD's energies favour large dipoles more than r²SCAN's do, so it probably exaggerates differences between layers. The slab's free faces can set its gap. The melt's height is fixed by an assumed volume for each oxide, which the added thickness mostly repeats.", "note": "This is one small glass. Its step scatters from glass to glass by 0.6 to 1.2 V, depending on the layer, so only the mean of many is a prediction. A state's shares are as our DFT code divides it among the atoms, and another division would give other shares.", "caution": "Some of these results are doubtful; see the notes after them.", "zero_of_the_shifts": "The blank only adds HfO₂ to HfO₂, which should shift nothing, yet its vacuum step lies 0.26 ± 0.05 V from that of the stack with no layer, for an unknown cause. So the zero of these shifts is unsure by about that much, and those from the blank were mostly more negative than the measured ones.", "threshold_shift_of_all_cells_V": {"mean": -0.361, "standard_error": 0.077, "cells": 128, "mean_from_the_stack_with_no_layer": -0.097}, "r2SCAN": {"vacuum_step_hafnia_less_silica_eV": 1.76, "slab_gap_eV": 2.143, "highest_filled_state_shares": {"Si": 0.0, "O": 0.94, "Hf": 0.05, "B": 0.0, "Dy": 0.01}, "lowest_empty_state_shares": {"Si": 0.35, "O": 0.65, "Hf": 0.0, "B": 0.0, "Dy": 0.0}, "threshold_shift_V": -3.555, "largest_force_left_eV_per_angstrom": 0.268, "dopants": {"B": {"effective_coordination_number": 2.94, "oxygen_bond_angstrom": 1.368, "share_of_its_oxygens_on_Si": 0.55, "share_of_its_oxygens_on_Hf": 0.27}, "Dy": {"effective_coordination_number": 4.79, "oxygen_bond_angstrom": 2.211, "share_of_its_oxygens_on_Si": 0.53, "share_of_its_oxygens_on_Hf": 0.35}}, "Si_O_Si_bridges": 40, "oxygens_on_one_Si": 15, "O_O_bonds": 0}, "structure_from_the_learned_potentials": {"cell_angstrom": [10.5, 10.5, 29.0], "elements": "Si O O Si O O Si O O O O O O O O O O O Si Si O Si O O O O Si Si O O Si O O Si Si O Si O Si Si O O O O Si Si O O O O O O O Si Si O O O Si Si Si O O Si O O O Si O O O Si O O O O Hf O O O O Hf O O O O Hf O O O O O O Hf O Hf O O Hf O O O O Hf Hf Hf Hf Hf O Hf Hf Hf Hf O Hf Hf Hf O Hf O O O O Hf O Hf O O O O O O O O O O Hf O O Hf O Hf O O O O O O B O O O B Dy B O O O O O B Dy Dy Dy", "tags": "00100110100011011001000010011011101100100111100001101101110010010111010111121121111211222212122221221222112121112122112211122111221212221122211211111111111111111111", "positions_angstrom": [[9.808, 4.388, 6.128], [6.827, 3.411, 7.922], [7.836, 5.462, 18.034], [0.954, 9.727, 6.575], [6.502, 7.398, 5.579], [4.888, 6.481, 9.893], [2.988, 4.492, 9.278], [2.878, 5.903, 8.484], [8.108, 7.76, 9.917], [0.759, 0.532, 5.59], [5.803, 4.938, 6.131], [9.678, 7.114, 7.583], [5.214, 5.538, 12.391], [5.819, 8.077, 11.731], [9.866, 4.404, 7.742], [3.187, 8.374, 9.453], [1.306, 1.293, 11.014], [4.779, 7.23, 7.416], [6.358, 0.833, 6.563], [7.158, 8.592, 11.02], [8.28, 4.0, 5.734], [10.03, 7.358, 6.02], [0.396, 3.266, 5.635], [7.738, 0.859, 7.462], [6.509, 4.376, 10.451], [0.888, 8.255, 5.894], [6.811, 3.658, 6.325], [9.076, 7.843, 15.676], [4.672, 8.45, 17.5], [4.859, 0.7, 7.279], [0.036, 3.415, 8.818], [3.108, 7.282, 11.65], [7.031, 3.704, 13.04], [3.263, 0.778, 7.714], [5.876, 3.379, 9.308], [3.173, 4.79, 10.864], [3.914, 7.117, 8.759], [10.159, 9.804, 7.597], [5.822, 0.691, 11.153], [6.037, 6.415, 6.774], [4.265, 3.652, 8.74], [9.487, 1.107, 12.276], [5.917, 1.946, 10.093], [1.59, 3.688, 8.969], [4.162, 6.054, 11.292], [0.844, 1.93, 6.44], [7.196, 6.24, 7.933], [6.655, 10.052, 5.582], [10.175, 5.834, 5.453], [4.17, 0.545, 11.483], [10.335, 7.191, 12.999], [2.39, 1.992, 7.003], [2.193, 9.44, 11.25], [1.017, 1.058, 16.19], [7.415, 8.677, 5.976], [10.292, 6.796, 16.028], [9.888, 2.918, 10.167], [3.079, 0.847, 9.279], [9.21, 0.554, 8.109], [8.287, 7.394, 8.351], [10.156, 1.395, 10.9], [6.299, 2.237, 5.718], [8.869, 8.301, 5.332], [2.687, 0.443, 10.79], [10.222, 1.77, 7.64], [7.898, 6.003, 12.169], [6.667, 10.017, 10.338], [6.701, 4.902, 12.019], [7.6, 8.695, 7.619], [9.405, 0.519, 9.702], [2.43, 9.941, 7.243], [8.752, 7.167, 12.992], [4.461, 5.634, 18.138], [5.937, 2.8, 19.805], [9.607, 8.017, 19.686], [6.181, 9.076, 23.657], [6.082, 4.231, 18.44], [0.863, 8.488, 18.013], [2.683, 9.078, 23.659], [7.646, 2.981, 17.969], [0.458, 0.782, 17.752], [9.739, 9.609, 18.409], [6.395, 0.546, 12.67], [4.428, 6.673, 21.654], [1.241, 5.909, 17.711], [5.641, 0.82, 17.638], [4.426, 2.675, 23.23], [9.68, 6.637, 23.615], [0.93, 9.397, 21.845], [2.68, 3.824, 23.668], [6.539, 8.083, 19.114], [6.177, 1.382, 23.601], [9.479, 2.623, 19.657], [2.68, 0.012, 22.125], [0.922, 1.427, 21.646], [6.182, 0.013, 22.128], [4.426, 1.422, 21.645], [9.677, 9.154, 14.916], [9.681, 0.017, 22.131], [9.681, 9.08, 23.663], [9.797, 5.48, 19.844], [4.431, 9.395, 21.839], [7.93, 1.426, 21.649], [4.432, 7.929, 23.235], [0.978, 1.734, 19.575], [7.626, 1.585, 19.494], [0.927, 2.675, 23.235], [2.716, 4.295, 18.417], [6.175, 3.824, 23.658], [1.002, 6.985, 19.531], [8.012, 6.769, 19.538], [9.433, 4.036, 18.2], [7.933, 7.929, 23.236], [6.211, 5.597, 20.026], [6.178, 5.264, 22.134], [2.678, 5.264, 22.141], [4.697, 7.171, 19.349], [3.436, 9.102, 14.099], [0.93, 7.931, 23.24], [9.678, 1.384, 23.606], [2.838, 2.766, 19.713], [2.589, 0.314, 20.078], [6.612, 9.768, 15.355], [9.68, 5.267, 22.142], [7.933, 6.675, 21.653], [2.732, 9.054, 17.371], [9.886, 0.184, 20.047], [6.081, 0.232, 20.068], [7.931, 4.149, 21.848], [7.934, 9.398, 21.843], [2.476, 5.488, 20.007], [2.68, 6.636, 23.612], [8.06, 0.154, 18.091], [2.676, 1.382, 23.596], [0.929, 4.15, 21.853], [6.183, 6.633, 23.606], [6.463, 9.535, 17.359], [9.567, 3.625, 16.199], [4.425, 4.146, 21.843], [7.928, 2.678, 23.235], [9.677, 3.826, 23.668], [4.341, 1.292, 19.391], [1.557, 10.071, 15.781], [0.926, 6.678, 21.658], [2.132, 2.169, 15.922], [8.098, 2.381, 14.689], [8.117, 7.128, 14.542], [2.105, 7.365, 15.992], [1.052, 6.728, 16.592], [0.914, 3.41, 18.297], [8.198, 8.665, 12.346], [8.406, 8.302, 17.095], [2.847, 8.329, 10.801], [1.388, 8.469, 14.172], [9.268, 2.575, 15.462], [3.262, 0.409, 17.698], [10.076, 1.416, 15.35], [4.37, 3.192, 17.699], [2.855, 7.99, 19.296], [5.757, 2.83, 14.895], [6.883, 3.03, 14.245], [4.291, 1.732, 16.1], [8.413, 0.214, 13.918], [5.384, 9.103, 13.619]]}, "structure_after_r2SCAN": {"cell_angstrom": [10.5, 10.5, 29.0], "elements": "Si O O Si O O Si O O O O O O O O O O O Si Si O Si O O O O Si Si O O Si O O Si Si O Si O Si Si O O O O Si Si O O O O O O O Si Si O O O Si Si Si O O Si O O O Si O O O Si O O O O Hf O O O O Hf O O O O Hf O O O O O O Hf O Hf O O Hf O O O O Hf Hf Hf Hf Hf O Hf Hf Hf Hf O Hf Hf Hf O Hf O O O O Hf O Hf O O O O O O O O O O Hf O O Hf O Hf O O O O O O B O O O B Dy B O O O O O B Dy Dy Dy", "tags": "00100110100011011001000010011011101100100111100001101101110010010111010111121121111211222212122221221222112121112122112211122111221212221122211211111111111111111111", "positions_angstrom": [[9.808, 4.388, 6.128], [6.827, 3.411, 7.922], [7.689, 5.774, 17.427], [0.954, 9.727, 6.575], [6.502, 7.398, 5.579], [4.875, 6.483, 9.879], [2.995, 4.496, 9.288], [2.878, 5.903, 8.484], [8.068, 7.844, 9.875], [0.759, 0.532, 5.59], [5.803, 4.938, 6.131], [9.678, 7.114, 7.583], [5.253, 5.6, 12.349], [5.736, 8.138, 11.613], [9.866, 4.404, 7.742], [3.199, 8.398, 9.426], [1.237, 1.315, 11.007], [4.779, 7.23, 7.416], [6.358, 0.833, 6.563], [7.061, 8.704, 10.929], [8.28, 4.0, 5.734], [10.03, 7.358, 6.02], [0.396, 3.266, 5.635], [7.738, 0.859, 7.462], [6.512, 4.508, 10.308], [0.888, 8.255, 5.894], [6.811, 3.658, 6.325], [8.914, 7.943, 15.496], [4.571, 8.669, 16.878], [4.859, 0.7, 7.279], [0.038, 3.44, 8.834], [3.076, 7.305, 11.606], [7.201, 3.81, 12.755], [3.263, 0.778, 7.714], [5.872, 3.414, 9.3], [3.186, 4.806, 10.867], [3.914, 7.117, 8.759], [10.159, 9.804, 7.597], [5.732, 0.739, 11.147], [6.037, 6.415, 6.774], [4.265, 3.652, 8.74], [9.382, 1.144, 12.234], [5.903, 2.03, 10.13], [1.592, 3.693, 8.979], [4.156, 6.088, 11.29], [0.844, 1.93, 6.44], [7.196, 6.24, 7.933], [6.655, 10.052, 5.582], [10.175, 5.834, 5.453], [4.077, 0.731, 11.456], [10.263, 7.403, 12.729], [2.39, 1.992, 7.003], [2.182, 9.472, 11.218], [0.939, 1.371, 15.671], [7.415, 8.677, 5.976], [10.043, 6.805, 15.813], [9.845, 2.946, 10.15], [3.006, 0.858, 9.256], [9.21, 0.554, 8.109], [8.287, 7.394, 8.351], [10.084, 1.431, 10.898], [6.299, 2.237, 5.718], [8.869, 8.301, 5.332], [2.632, 0.514, 10.784], [10.222, 1.77, 7.64], [7.89, 6.171, 11.953], [6.527, 10.097, 10.222], [6.741, 5.038, 11.859], [7.6, 8.695, 7.619], [9.386, 0.526, 9.689], [2.43, 9.941, 7.243], [8.689, 7.347, 12.8], [4.374, 5.903, 17.504], [5.869, 3.089, 19.203], [9.54, 8.384, 19.209], [6.075, 9.408, 23.042], [5.986, 4.524, 17.842], [0.752, 8.78, 17.413], [2.577, 9.411, 23.044], [7.575, 3.297, 17.359], [0.42, 1.067, 17.216], [9.667, 9.92, 17.874], [6.302, 0.511, 12.625], [4.322, 7.005, 21.039], [1.306, 6.213, 17.194], [5.491, 1.164, 17.053], [4.32, 3.008, 22.616], [9.573, 6.969, 23.0], [0.824, 9.73, 21.23], [2.574, 4.156, 23.053], [6.296, 8.384, 18.754], [6.071, 1.715, 22.986], [9.389, 3.017, 19.06], [2.574, 0.345, 21.51], [0.816, 1.76, 21.031], [6.076, 0.346, 21.514], [4.32, 1.755, 21.03], [9.583, 9.26, 14.829], [9.575, 0.35, 21.516], [9.575, 9.413, 23.048], [9.699, 5.856, 19.166], [4.325, 9.728, 21.224], [7.824, 1.759, 21.034], [4.325, 8.262, 22.62], [0.879, 2.096, 18.997], [7.595, 1.927, 18.89], [0.821, 3.008, 22.62], [2.635, 4.606, 17.84], [6.068, 4.156, 23.043], [0.902, 7.335, 18.961], [7.91, 7.14, 18.9], [9.338, 4.4, 17.59], [7.826, 8.262, 22.621], [6.11, 5.875, 19.412], [6.072, 5.596, 21.519], [2.572, 5.597, 21.526], [4.501, 7.371, 18.834], [3.454, 9.254, 13.922], [0.824, 8.264, 22.625], [9.572, 1.717, 22.991], [2.728, 3.127, 19.163], [2.472, 0.682, 19.467], [6.617, 9.86, 15.161], [9.574, 5.599, 21.527], [7.827, 7.008, 21.038], [2.66, 9.303, 16.758], [9.734, 0.575, 19.445], [6.003, 0.498, 19.366], [7.824, 4.482, 21.233], [7.828, 9.73, 21.228], [2.487, 5.878, 19.411], [2.574, 6.969, 22.997], [8.016, 0.487, 17.456], [2.57, 1.714, 22.981], [0.823, 4.483, 21.238], [6.077, 6.966, 22.991], [6.284, 9.873, 17.185], [9.49, 3.947, 15.582], [4.319, 4.479, 21.228], [7.822, 3.01, 22.62], [9.571, 4.159, 23.053], [4.22, 1.656, 18.798], [1.462, 10.42, 15.156], [0.82, 7.01, 21.043], [2.007, 2.502, 15.35], [7.87, 2.474, 14.528], [7.963, 7.296, 14.301], [1.806, 7.575, 15.335], [0.891, 6.902, 16.079], [0.821, 3.736, 17.682], [8.108, 8.836, 12.21], [8.23, 8.392, 16.912], [2.854, 8.362, 10.769], [1.306, 8.824, 13.676], [9.147, 2.805, 15.038], [3.15, 0.646, 17.1], [9.958, 1.666, 14.919], [4.24, 3.438, 17.129], [2.753, 8.364, 18.7], [5.574, 3.15, 14.38], [6.803, 3.184, 13.931], [4.129, 1.985, 15.524], [8.239, 0.308, 13.925], [5.407, 8.889, 13.688]]}, "notes_on_the_results": {"known_limit": "Where our DFT code holds a lanthanide's 4f shell in the core, it uses pslibrary's PAW files with an added f projector. That projector was set by agreement with VASP, so a repeat in VASP isn't wholly independent. "}, "run_times": ["melt and quench of 2 cells with the learned potential PET-MAD, 64 runs (164 atoms): 2,063 to 5,415 s each on 4 vCPUs (AMD EPYC, Intel Xeon).", "r²SCAN relaxation in our DFT code, 128 runs (164 atoms): 121 to 945 s each on 16 vCPUs (AMD EPYC, Intel Xeon).", "HSE06 single point in our DFT code, 4 runs (164 atoms): 488 to 1,310 s each on 16 vCPUs (AMD EPYC, Intel Xeon)."]}